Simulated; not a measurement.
{"formula": "Pd12Ag3Al", "space_group": "P4/mmm", "property": "plasma frequency and Fermi velocity", "method": {"name": "r²SCAN", "program": "The DFT code and BoltzTraP2 26.3.1", "known_error": "In our tests on 28 metals, its plasma frequencies missed the measured ones by 13% in the median and were mostly too high, most of all in the magnets Fe and FeSn, at 1.7 and 2.6 times the measured."}, "notes": ["BoltzTraP2 interpolated the bands from 10008 irreducible k-points. The sums over the Fermi surface are at 300 K, without spin–orbit coupling. The plasma frequency is Drude's, unscreened. All electrons are taken to have one mean free path λ, which isn't calculated. Correlations that make electrons heavier are left out."], "caution": "Some of these results are doubtful; see the notes after them.", "structure": {"cell": {"a": 3.956, "c": 15.538}, "sites": [["Pd", "1a", 0, 0, 0], ["Pd", "1b", 0, 0, 0.5], ["Pd", "2g", 0, 0, 0.2541], ["Pd", "4i", 0, 0.5, 0.1269], ["Pd", "4i", 0, 0.5, 0.3826], ["Ag", "1c", 0.5, 0.5, 0], ["Ag", "2h", 0.5, 0.5, 0.2543], ["Al", "1d", 0.5, 0.5, 0.5]], "relaxed_in": "r²SCAN", "starting_structure": "a calculated one from the Alexandria database"}, "values": {"plasma_frequency_eV": 5.25, "rms_fermi_velocity_1e5_m_per_s": 3.88, "resistivity_times_mean_free_path_1e-16_ohm_m2": 8.64, "lowest_plasma_frequency_eV": 5.23, "highest_plasma_frequency_eV": 5.28, "resistivity_times_mean_free_path_along_best_axis_1e-16_ohm_m2": 8.5, "resistivity_times_mean_free_path_along_worst_axis_1e-16_ohm_m2": 8.71}, "ground_state": {"method": "r²SCAN", "program": "dft", "energy_above_hull_meV_per_atom": 25, "magnetic_order": "none"}, "notes_on_the_results": {"notes": ["The plasma frequency is 5.23 eV in the ab plane and 5.28 along c, with a root mean square of 5.25. On their own k-mesh, these sums have 1.07 states per eV and atom at the Fermi level.", "The resistivity times λ is 8.71 × 10⁻¹⁶ Ω m² in the ab plane and 8.50 along c, with a harmonic mean of 8.64.", "These figures aren't quite converged: between the two densest k-meshes that were used, the lowest, the middle and the highest plasma frequency differ by 0.16, 0.16 and 0.19 eV, and their root mean square by 3%."]}, "run_times": {"this_property": ["r²SCAN single point with band energies, 38 runs (16 atoms, 196 k-points): from 14 s (bands at 44 k-points) to 99 s (bands at 320 k-points) on 16 vCPUs, summing to 28 min.", "BoltzTraP2, band interpolation and Boltzmann transport, 5 runs (16 atoms): from 7 s (12 bands, 44 irreducible k-points) to 23 s (12 bands, 1,377 irreducible k-points) on 4 vCPUs (AMD EPYC), summing to 57 s.", "BoltzTraP2, band interpolation and Boltzmann transport, 2 runs (16 atoms, 12 bands): 72 s (3,750 irreducible k-points) and 7.8 min (10,008 irreducible k-points) on 32 vCPUs.", "Together these used 12 vCPU-hours."]}}